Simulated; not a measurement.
{"material": "amorphous Si₇₆Ca₂₄ oxide", "family": "silicate glasses and oxynitrides", "design": {"base": "Si", "second": "Ca", "second_percent": 24, "third": null, "third_percent": 0, "fourth": null, "fourth_percent": 0, "nitrogen": 0}, "nominal_atomic_percent": {"Ca": 8.7, "O": 63.77, "Si": 27.54}, "method": "One cell of this glass, which learned potentials quenched from the melt and DFT then relaxed. One cell's values scatter about the glass's. Springs kept the hot anions from pairing. So fast a quench leaves more disorder than a real glass has, and the composition may really crystallise or unmix. VASP then calculated the cells in r²SCAN+rVV10 at one k-point, without spin. A cell counts as relaxed if no force is over 0.15 eV/Å. A learned potential proposes how the ions follow a strain or a field, and directions in which it slides are pinned. That can leave one cell's modulus a fifth too high. The moduli are Voigt's averages, an upper bound. Neighbours are counted within 1.32 times the cation's usual distance to its three nearest anions, and their means are over the cations. The mean bond length averages each kind of bond's median. The formation energy is from the elements' crystals and molecules, whose runs had their own cutoff and k-meshes, with no correction. The electrons' responses are plain r²SCAN's. The spectrum is of independent electrons on a finer mesh, with the empty bands raised by HSE06's shift. Tauc's line is fitted where α is 30,000 to 200,000 per cm, and no gap is given where it ends well below the cells' lowest transitions. The index is at 633 nm, from ε∞ in a finite field, with that spectrum's dispersion.", "check_against_measurements": {"summary": "Against measurements on dense films and bulk glasses of oxides and oxynitrides, this method's mean error, and its root-mean-square error in a change, were: density 1% low and 5% (45 cases); Young's modulus 18% low and 21% (29 cases); index 1% high and 3% (34 cases); dielectric constant κ 3% low and 37% (76 cases); Tauc gap 13% low and 23% (31 cases, and 1 with no value). Over amorphous materials of all sorts, they were 1% high and 2% for 50 bond lengths, and 1% high and 13% for 53 coordination numbers. No formation energy or thermal conductivity was compared.", "properties": {"density": {"bar": "met", "least_change_taken_as_resolved": "12%"}, "Young's modulus": {"bar": "missed, with an error in a change of 21% (23% among films), against a bar of 11% and 64% for predicting no change", "least_change_taken_as_resolved": "26%"}, "refractive index": {"bar": "missed, with an error in a change of 4.1% among films, against a bar of 3.5% and 19% for predicting no change", "least_change_taken_as_resolved": "7%"}, "dielectric constant κ": {"bar": "missed, with an error in a change of 37% (45% among films), against a bar of 15% and 90% for predicting no change", "least_change_taken_as_resolved": "57%"}, "Tauc gap": {"bar": "missed, with an error in a change of 23%, against a bar of 9% and 39% for predicting no change", "least_change_taken_as_resolved": "26%"}, "mean bond length": {"bar": "missed, with an error in a change of 2.7% among films, against a bar of 2% and 22% for predicting no change", "least_change_taken_as_resolved": "4%"}, "mean coordination number": {"bar": "missed, with an error in a change of 13% (15% among films), against a bar of 10% and 69% for predicting no change", "least_change_taken_as_resolved": "17%"}}}, "atoms_in_the_cell": {"Ca": 8, "O": 64, "Si": 28}, "density_g_per_cm3": 2.52, "youngs_modulus_gpa": 72.446, "mean_coordination": 4.417, "mean_bond_length_angstrom": 1.841, "formation_energy_ev_per_atom": -3.063, "static_dielectric_constant": 5.623, "refractive_index": 1.547, "tauc_gap_ev": 7.027, "bulk_modulus_gpa": 47.319, "shear_modulus_gpa": 29.099, "electronic_dielectric_constant": 2.363, "hse06_gap_between_levels_at_gamma_ev": 6.122, "failures": [], "structure_from_the_learned_potential": {"cubic_cell_side_angstrom": 11.207, "positions_angstrom": {"Ca": [[8.978, 9.723, 7.537], [3.749, 7.173, 3.634], [10.96, 7.118, 10.442], [7.181, 7.733, 5.501], [8.142, 5.328, 8.162], [4.114, 9.935, 5.459], [8.683, 8.362, 1.504], [0.922, 10.952, 5.399]], "O": [[2.657, 10.689, 3.83], [3.348, 10.538, 1.083], [0.209, 7.745, 4.002], [1.797, 6.236, 2.344], [1.742, 3.133, 1.805], [7.63, 5.366, 5.98], [3.128, 0.666, 9.252], [10.056, 2.706, 5.525], [6.356, 3.073, 11.122], [5.614, 1.048, 7.346], [10.984, 6.28, 6.102], [5.961, 8.746, 1.395], [9.954, 0.11, 6.142], [2.05, 9.485, 8.628], [10.134, 5.882, 8.661], [8.82, 3.531, 11.122], [3.484, 4.609, 0.792], [7.049, 10.536, 8.874], [2.937, 5.062, 6.418], [9.728, 11.125, 2.426], [1.816, 6.456, 10.876], [0.285, 1.375, 3.827], [6.058, 5.251, 9.569], [10.659, 2.146, 1.487], [6.591, 9.911, 6.391], [0.987, 11.084, 1.776], [0.592, 8.836, 6.369], [6.337, 4.783, 3.669], [4.54, 10.008, 8.017], [8.306, 1.182, 4.231], [10.679, 8.899, 8.786], [7.732, 1.584, 1.716], [1.475, 3.103, 5.405], [2.629, 11.141, 6.702], [8.005, 1.773, 6.73], [7.518, 10.196, 2.935], [4.463, 3.058, 9.36], [5.144, 5.948, 5.556], [3.995, 1.909, 1.025], [0.725, 4.391, 7.606], [4.331, 6.591, 8.088], [5.325, 0.002, 2.432], [8.428, 4.794, 2.123], [3.94, 7.07, 1.292], [8.038, 9.84, 0.012], [2.216, 2.778, 10.463], [11.106, 3.942, 3.409], [6.906, 7.257, 8.075], [5.91, 3.322, 5.938], [5.299, 8.882, 3.877], [2.035, 8.689, 2.411], [2.586, 2.681, 7.705], [1.215, 7.019, 8.146], [7.701, 7.113, 3.307], [5.652, 0.094, 11.033], [7.986, 1.151, 10.385], [8.918, 6.328, 0.002], [10.824, 4.737, 0.927], [3.357, 7.697, 5.794], [6.309, 6.132, 1.334], [6.851, 3.199, 8.432], [10.878, 7.848, 1.433], [9.325, 8.327, 5.735], [5.423, 7.577, 10.354]], "Si": [[0.836, 8.61, 8.017], [8.236, 0.465, 2.795], [2.678, 6.058, 0.886], [5.989, 10.665, 7.654], [11.049, 0.826, 2.323], [0.13, 5.886, 7.647], [0.807, 7.599, 2.489], [1.968, 3.828, 6.774], [5.894, 3.652, 9.693], [3.041, 10.67, 8.163], [5.968, 9.725, 2.697], [3.067, 2.277, 9.177], [9.113, 1.366, 5.643], [5.688, 6.768, 8.971], [7.222, 5.738, 2.661], [5.44, 7.357, 0.737], [10.797, 7.776, 5.5], [6.326, 4.786, 5.305], [0.125, 2.86, 4.57], [0.19, 3.565, 1.854], [4.585, 0.384, 1.017], [6.552, 2.338, 7.067], [3.875, 6.39, 6.554], [2.917, 3.088, 0.699], [7.188, 10.921, 10.482], [9.188, 4.934, 0.688], [7.782, 2.334, 0.25], [2.308, 10.296, 2.323]]}}, "structure_relaxed_by_dft": {"cubic_cell_side_angstrom": 11.198, "positions_angstrom": {"Ca": [[8.974, 9.701, 7.531], [3.736, 7.169, 3.635], [10.947, 7.12, 10.434], [7.173, 7.733, 5.48], [8.134, 5.338, 8.162], [4.121, 9.949, 5.451], [8.664, 8.348, 1.502], [0.915, 10.926, 5.386]], "O": [[2.655, 10.672, 3.822], [3.358, 10.517, 1.076], [0.209, 7.737, 3.998], [1.796, 6.228, 2.34], [1.745, 3.15, 1.81], [7.626, 5.361, 5.982], [3.127, 0.662, 9.251], [10.059, 2.699, 5.538], [6.358, 3.085, 11.126], [5.605, 1.043, 7.356], [10.983, 6.262, 6.099], [5.959, 8.745, 1.398], [9.949, 0.092, 6.13], [2.05, 9.463, 8.635], [10.129, 5.878, 8.661], [8.82, 3.534, 11.101], [3.484, 4.614, 0.778], [7.048, 10.518, 8.868], [2.941, 5.065, 6.414], [9.729, 11.114, 2.429], [1.814, 6.464, 10.86], [0.286, 1.378, 3.824], [6.047, 5.259, 9.551], [10.654, 2.155, 1.483], [6.582, 9.904, 6.377], [0.997, 11.089, 1.763], [0.598, 8.816, 6.361], [6.32, 4.78, 3.669], [4.539, 9.99, 8.018], [8.307, 1.193, 4.232], [10.67, 8.873, 8.769], [7.734, 1.582, 1.713], [1.489, 3.104, 5.396], [2.613, 11.114, 6.702], [7.997, 1.758, 6.734], [7.517, 10.189, 2.947], [4.46, 3.056, 9.375], [5.144, 5.953, 5.56], [3.987, 1.907, 1.02], [0.732, 4.374, 7.606], [4.33, 6.611, 8.082], [5.325, 0.007, 2.43], [8.414, 4.781, 2.118], [3.933, 7.075, 1.292], [8.029, 9.836, 0.025], [2.203, 2.779, 10.455], [11.093, 3.947, 3.414], [6.913, 7.271, 8.071], [5.899, 3.318, 5.943], [5.291, 8.871, 3.878], [2.02, 8.681, 2.391], [2.607, 2.678, 7.695], [1.227, 7.0, 8.135], [7.682, 7.107, 3.298], [5.65, 0.1, 11.016], [7.978, 1.154, 10.372], [8.896, 6.333, 0.0], [10.813, 4.748, 0.932], [3.349, 7.707, 5.785], [6.297, 6.124, 1.326], [6.845, 3.197, 8.434], [10.855, 7.832, 1.429], [9.314, 8.308, 5.731], [5.417, 7.587, 10.346]], "Si": [[0.844, 8.59, 8.008], [8.237, 0.466, 2.798], [2.678, 6.061, 0.879], [5.985, 10.652, 7.651], [11.046, 0.831, 2.316], [0.136, 5.866, 7.645], [0.798, 7.587, 2.482], [1.979, 3.823, 6.769], [5.89, 3.659, 9.694], [3.037, 10.652, 8.166], [5.967, 9.72, 2.701], [3.066, 2.275, 9.175], [9.111, 1.36, 5.647], [5.688, 6.783, 8.963], [7.205, 5.726, 2.653], [5.434, 7.359, 0.736], [10.788, 7.757, 5.496], [6.317, 4.783, 5.307], [0.129, 2.863, 4.573], [0.19, 3.575, 1.859], [4.586, 0.385, 1.013], [6.547, 2.334, 7.071], [3.87, 6.398, 6.55], [2.913, 3.091, 0.696], [7.185, 10.915, 10.474], [9.178, 4.935, 0.683], [7.782, 2.336, 0.249], [2.308, 10.285, 2.309]]}}, "run_times": ["melt and quench on the learned potential PET-MAD-S 1.6 (with VASP's single points, to correct its pressure), 6 runs (99 to 102 atoms): 4,184 to 11,567 s each on 4 vCPUs (AMD EPYC, Intel Xeon).", "r²SCAN+rVV10 relaxation in VASP, 6 runs (99 to 102 atoms): 287 to 3,941 s each on 16 vCPUs (AMD EPYC, Intel Xeon).", "r²SCAN response to a field in VASP, 4 runs (100 to 102 atoms): 1,080 to 2,523 s each on 16 vCPUs (AMD EPYC, Intel Xeon).", "r²SCAN response to a field in VASP (again, by damped steps, as the Born charges had missed their sum rule), 2 runs (102 atoms): 1,259 to 2,587 s each on 16 vCPUs (AMD EPYC, Intel Xeon).", "r²SCAN+rVV10 force constants in VASP, 4 runs (100 to 102 atoms): 637 to 745 s each on 16 vCPUs (AMD EPYC, Intel Xeon).", "r²SCAN+rVV10 elastic constants in VASP, 6 runs (99 to 102 atoms): 782 to 1,673 s each on 16 vCPUs (AMD EPYC, Intel Xeon).", "HSE06 levels in VASP, 4 runs (100 to 102 atoms): 142 to 242 s each on 16 vCPUs (AMD EPYC, Intel Xeon).", "r²SCAN optical spectrum in VASP, 4 runs (100 to 102 atoms): 709 to 1,102 s each on 16 vCPUs (AMD EPYC, Intel Xeon)."]}